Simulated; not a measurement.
{"property": "adsorption energy", "adsorbate": "benzotriazole", "adsorbate_name": "benzotriazole", "adsorbate_formula": "C6H5N3", "surface": "bare W(110)", "series": ["Adsorption of aromatic rings on bare W(110), changing the ring", "Adsorption of benzotriazole on the close-packed faces of bare metals, changing the metal", "Adsorption of benzotriazole on the metals, nitrides and oxides that meet in selective deposition, changing the surface"], "definition": "The energy of the slab with one adsorbate, less those of the relaxed clean slab and the free adsorbate, so that a negative one means binding. It has no zero-point, thermal or spin–orbit term.", "method": "Plane-wave PAW DFT, with a dipole correction and Gaussian smearing of 0.2 eV, extrapolated to none. r²SCAN+rVV10 relaxed the slabs at a cutoff of 570 eV with a Γ-centred 3×3 mesh. rev-vdW-DF2 and vdW-DF2 each relaxed the lowest structure and its references again, with no search of its own (so a looser form may be lower in it) and with the slab scaled to its own lattice, at 510 eV (570 for vdW-DF2). The free adsorbate is in a box, at Γ with 0.01 eV of smearing, relaxed from a conformer that the learned potential OrbMol chose. The DFT code's cutoffs are the middle of a smooth edge, and its single points have its search for lower electronic states. The slab's runs have no spin.", "slab": "The slab was cut from the bulk crystal, with 4 atomic layers. The lowest 2 are held at the bulk's places. Its cell has 64 W, and one adsorbate on one side, which is 0.88 per nm².", "search": "The learned potential PET-MAD with D3 and another learned potential proposed poses from 240 starts and 64 further moves. DFT took a few steps in 10 trials, and went on to relax 3. The search was for the whole molecule, and didn't look for its reactions, whose products may lie much lower. Starts were put in contact, so a barrier may lie between the gas and a structure here.", "known_errors": "Against 16 measured energies of NH₃ and small organic molecules on Cu, Ag, Au and Pt, r²SCAN+rVV10 failed our check. It missed them by 0.22 eV on average (31% of their mean), always binding too strongly, and changes between like cases by 0.22 eV (42%). The other methods' errors in the energies were 11% in rev-vdW-DF2, 34% in vdW-DF2 and 55% in RPBE (4 cases). Against the RPA on its own structures, on Cu, Ru, Mo and TiN, r²SCAN+rVV10 bound molecules more strongly by 0.42 eV on average (44%, in 38 cases), and atoms and radicals by 0.45 eV (12%, in 17). rev-vdW-DF2 did so by 21% and 13%. In 70 random cases, two searches that were at least as thorough as this one differed by over 0.05 eV in five (by up to 1.2 eV, or about 50%), and in a sixth only one of them found a minimum with the molecule whole. So a lower structure is missed in a few per cent or more. In 25 cases, 1.3 to 2 times the area moved the energy by 0.02 eV on average (1%), and 0.19 at most. On ten metallic faces two more held layers moved CO's and O's energies by 0.06 eV on average (2%), and by 0.13 at most.", "adsorption_energy_eV": {"r²SCAN+rVV10": -4.29, "rev-vdW-DF2": -3.78, "vdW-DF2": -1.42}, "agreement": "The 3 functionals agree on the sign. They span 2.87 eV, or 67% of r²SCAN+rVV10's value.", "log10_of_the_desorption_rate_per_s": {"about": "Only an estimate, which takes the binding energy for the barrier. Its prefactor of 1e16 per second is assumed, and could be off by two or three powers of ten. Each 0.1 eV of error in the energy is about another, and r²SCAN+rVV10 mostly binds too strongly, so the true rate is probably higher, and may lie outside the range. A reaction may come first.", "150 °C": {"r²SCAN+rVV10": -35, "range_over_the_functionals": [-35, -1]}, "300 °C": {"r²SCAN+rVV10": -22, "range_over_the_functionals": [-22, 4]}}, "in_r²SCAN+rVV10": {"geometry": {"about": "A bond here is a distance within 0.4 Å of the sum of two covalent radii, or 0.3 Å with H.", "binding": "4 of its C are each bonded to 1 W of the surface; 2 of its N are each bonded to 1 W of the surface; 1 of its N is bonded to 2 W of the surface; 2 of its C are each bonded to 2 W of the surface; 1 of its H is bonded to 1 W of the surface.", "bonds_to_the_surface": {"adsorbate C (which had bonds to 2 C and 1 N) to surface W": {"ang": [2.2, 2.43], "bond_index_ICOBI": [0.27, 0.25]}, "adsorbate N (which had bonds to 2 N) to surface W": {"ang": [2.17], "bond_index_ICOBI": [0.5]}, "adsorbate C (which had bonds to 2 C and 1 H) to surface W": {"ang": [2.23, 2.23, 2.37, 2.52, 2.54, 2.62], "bond_index_ICOBI": [0.47, 0.47, 0.29, 0.21, 0.23, 0.18]}, "adsorbate N (which had bonds to 1 C and 1 N) to surface W": {"ang": [2.2, 2.28], "bond_index_ICOBI": [0.43, 0.3]}, "adsorbate N (which had bonds to 1 C, 1 H and 1 N) to surface W": {"ang": [2.21], "bond_index_ICOBI": [0.39]}, "adsorbate H (which had bonds to 1 C) to surface W": {"ang": [2.22], "bond_index_ICOBI": [0.04]}}, "height_of_its_lowest_N_over_the_outermost_W_ang": 1.69, "its_most_changed_bonds_free_and_adsorbed_ang": {"N–N": [[1.359, 1.532], [1.288, 1.427]], "C–C": [[1.38, 1.473], [1.382, 1.46], [1.394, 1.457], [1.396, 1.448]], "C–N": [[1.358, 1.442], [1.376, 1.407]]}, "largest_move_in_the_slab_but_for_H_ang": {"W": 0.15}, "shortest_distance_to_its_periodic_images_ang": 5.97}, "parts_of_the_energy_eV": {"straining_the_slab": 0.49, "straining_the_adsorbate": 3.22, "between_its_periodic_images_without_the_slab": 0.0, "joining_the_two_in_those_shapes": -8.0}, "rVV10's_term_within_the_whole_eV": -0.96, "bader_charges_e": {"net_on_the_adsorbate's_atoms": -1.95, "at_its_closest_bonds_before_and_after": {"adsorbate N (which had bonds to 2 N)": [-0.05, -0.4], "adsorbate N (which had bonds to 1 C, 1 H and 1 N)": [-0.84, -0.85], "adsorbate N (which had bonds to 1 C and 1 N)": [-0.53, -0.85], "adsorbate C (which had bonds to 2 C and 1 N)": [0.41, 0.23]}}, "dipole_of_the_free_adsorbate_debye": 4.06, "work_function_clean_and_covered_eV": [4.99, 3.93], "d_band_centre_of_the_clean_site_from_the_fermi_level_eV": {"W": 0.0}, "structure": {"about": "In Å, from the slab's nearest atom, with z along the outward normal.", "cell_ang": [[10.951, 0.0, 0.0], [-3.65, 10.325, 0.0], [0.0, 0.0, 28.0]], "adsorbate": ["C 3.17 4.83 2.17", "C 4.27 3.90 2.22", "C 4.11 2.45 2.23", "C 2.74 2.00 2.03", "N 2.23 0.65 2.03", "N 0.71 0.79 1.89", "N 0.49 2.17 1.63", "C 1.62 2.88 2.06", "C 1.84 4.30 1.83", "H 3.22 5.72 2.79", "H 5.20 4.27 2.65", "H 4.79 1.87 2.84", "H 2.40 0.11 2.88", "H 0.98 4.95 2.10"], "nearest_atoms_of_the_slab": ["W 0.00 0.00 0.00", "W -0.91 2.67 0.01", "W 1.85 2.69 -0.12", "W 2.79 0.01 -0.01", "W 0.87 5.27 -0.09", "W 3.68 5.21 0.04", "W 4.63 2.62 0.07", "W 6.42 5.21 -0.09", "W 5.49 0.04 -0.07", "W -1.79 5.19 -0.07", "W 2.75 7.81 -0.08", "W 0.00 7.79 -0.08", "W 7.34 2.63 -0.08", "W 0.92 -2.54 -0.09"]}}, "as_the_other_functionals_relaxed_it": {"rev-vdW-DF2": {"lattice_longer_by_percent": 0.3, "binding": "4 of its C are each bonded to 1 W of the surface; 2 of its N are each bonded to 1 W of the surface; 1 of its N is bonded to 2 W of the surface; 2 of its C are each bonded to 2 W of the surface.", "bond_from_its_C_to_W_ang": 2.21}, "vdW-DF2": {"lattice_longer_by_percent": 2.7, "binding": "2 of its N are each bonded to 1 W of the surface; 5 of its C are each bonded to 1 W of the surface; 1 of its N is bonded to 2 W of the surface.", "bond_from_its_N_to_W_ang": 2.23}}, "orbital_levels_from_the_vacuum_eV": {"about": "An empty level within 1.2 eV of the vacuum is left out.", "r²SCAN+rVV10": {"free_adsorbate": {"highest_filled": -6.32, "lowest_empty": -2.14}}}, "runs_below": "They are those on the slab with its adsorbate, and any that ran out of memory. The references' had like inputs, and are left out with their warnings. The first steps were stopped after six on purpose, which the DFT code can call a failure.", "run_times": ["relaxations with a learned potential, and not DFT (78 atoms): 15 s on one shared H100.", "search for poses with the learned potential PET-MAD-S 1.6.0 and D3 (78 atoms): 974 s on 16 vCPUs (AMD EPYC).", "r²SCAN+rVV10 first steps from several poses in the DFT code, 3 runs (78 atoms): 862 to 1,773 s each on 8 vCPUs (AMD EPYC).", "r²SCAN+rVV10 relaxation, 3 runs (78 atoms): 499 to 618 s each on 8 vCPUs (AMD EPYC).", "run in the DFT code that needed more memory, 2 runs: 329 to 569 s each on 8 vCPUs (AMD EPYC).", "r²SCAN+rVV10 single point (78 atoms): 345 s on 16 vCPUs (AMD EPYC).", "rev-vdW-DF2 relaxation (78 atoms): 381 s on 8 vCPUs (AMD EPYC).", "rev-vdW-DF2 single point (78 atoms): 144 s on 8 vCPUs (AMD EPYC).", "vdW-DF2 relaxation (78 atoms): 747 s on 8 vCPUs (AMD EPYC).", "vdW-DF2 single point (78 atoms): 106 s on 16 vCPUs (AMD EPYC)."]}